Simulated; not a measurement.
{"formula": "Ba2SrSi6O12N2", "space_group": "P-3", "property": "infrared spectrum", "method": {"name": "r²SCAN, from the harmonic vibrations at Γ and the Born charges", "program": "dft", "known_error": "In our tests of r²SCAN on 200 measured infrared and Raman lines of 41 crystals, half of the frequencies were within 1.6% and nine in ten within 7%, soft ones worst, but no intensity was compared with a measurement."}, "notes": ["By symmetry, the optical modes are 11Ag + 11Eg, seen in Raman spectra alone; and 11Au + 11Eu, seen in infrared spectra alone.", "Only a few kinds of bond are examined in naming a mode's motion, so it may also stretch others.", "The lines are at their harmonic, transverse frequencies. Stability away from Γ wasn't calculated. Intensities are areas, averaged over directions and for a mole of the formula as it's written. A relative one has the largest as 100, and is null where symmetry forbids the line. Brackets give the direction of the field that is absorbed. Only the main shares of the kinetic energy are given.", "The remaining notes are on the crystal's structure and ground state.", "The gap in r²SCAN is typically 20 to 30% too narrow, by our tests."], "structure": {"cell": {"a": 7.452, "c": 6.468}, "sites": [["Ba", "2d", "1/3", "2/3", 0.1065], ["Sr", "1a", 0, 0, 0], ["Si", "6g", 0.172, 0.4029, 0.6171], ["O", "6g", 0.0203, 0.324, 0.412], ["O", "6g", 0.0579, 0.3436, 0.8343], ["N", "2d", "1/3", "2/3", 0.5844]], "relaxed_in": "r²SCAN", "starting_structure": "a calculated one from the Open Quantum Materials Database"}, "values": {"infrared_active_lines": 22, "strongest_line_cm-1": 918, "its_intensity_km_per_mol": 6842, "total_intensity_km_per_mol": 16990, "highest_polar_longitudinal_frequency_cm-1": 1138, "lines": [{"frequency_cm-1": 87, "symmetry": "Eu (⊥ c)", "relative_intensity": 6, "raman_active": false, "kinetic_energy": "Ba 58%, O 21%, Si 19%"}, {"frequency_cm-1": 88, "symmetry": "Eg", "relative_intensity": null, "raman_active": true, "kinetic_energy": "Ba 99%"}, {"frequency_cm-1": 92, "symmetry": "Au (∥ c)", "relative_intensity": 0, "raman_active": false, "kinetic_energy": "Sr 66%, Ba 27%"}, {"frequency_cm-1": 94, "symmetry": "Ag", "relative_intensity": null, "raman_active": true, "kinetic_energy": "Ba 99%"}, {"frequency_cm-1": 128, "symmetry": "Eu (⊥ c)", "relative_intensity": 2, "raman_active": false, "kinetic_energy": "Sr 84%"}, {"frequency_cm-1": 140, "symmetry": "Au (∥ c)", "relative_intensity": 6, "raman_active": false, "kinetic_energy": "Ba 36%, O 29%, Si 17%"}, {"frequency_cm-1": 153, "symmetry": "Eg", "relative_intensity": null, "raman_active": true, "kinetic_energy": "O 69%, Si 24%"}, {"frequency_cm-1": 167, "symmetry": "Au (∥ c)", "relative_intensity": 0, "raman_active": false, "kinetic_energy": "O 83%"}, {"frequency_cm-1": 176, "symmetry": "Eg", "relative_intensity": null, "raman_active": true, "kinetic_energy": "O 73%, Si 26%"}, {"frequency_cm-1": 177, "symmetry": "Ag", "relative_intensity": null, "raman_active": true, "kinetic_energy": "O 57%, Si 41%"}, {"frequency_cm-1": 209, "symmetry": "Ag", "relative_intensity": null, "raman_active": true, "kinetic_energy": "O 52%, N 35%"}, {"frequency_cm-1": 209, "symmetry": "Eu (⊥ c)", "relative_intensity": 1, "raman_active": false, "kinetic_energy": "O 81%, Si 16%"}, {"frequency_cm-1": 215, "symmetry": "Au (∥ c)", "relative_intensity": 0, "raman_active": false, "kinetic_energy": "O 72%, N 20%"}, {"frequency_cm-1": 255, "symmetry": "Ag", "relative_intensity": null, "raman_active": true, "kinetic_energy": "O 78%, Si 22%"}, {"frequency_cm-1": 269, "symmetry": "Eu (⊥ c)", "relative_intensity": 3, "raman_active": false, "kinetic_energy": "O 95%"}, {"frequency_cm-1": 277, "symmetry": "Eg", "relative_intensity": null, "raman_active": true, "kinetic_energy": "O 90%"}, {"frequency_cm-1": 299, "symmetry": "Au (∥ c)", "relative_intensity": 1, "raman_active": false, "kinetic_energy": "O 92%"}, {"frequency_cm-1": 326, "symmetry": "Eg", "relative_intensity": null, "raman_active": true, "kinetic_energy": "O 76%, Si 23%"}, {"frequency_cm-1": 332, "symmetry": "Ag", "relative_intensity": null, "raman_active": true, "kinetic_energy": "O 73%, Si 20%"}, {"frequency_cm-1": 360, "symmetry": "Eu (⊥ c)", "relative_intensity": 11, "raman_active": false, "kinetic_energy": "O 61%, Si 38%"}, {"frequency_cm-1": 381, "symmetry": "Eu (⊥ c)", "relative_intensity": 15, "raman_active": false, "kinetic_energy": "O 72%, Si 26%"}, {"frequency_cm-1": 408, "symmetry": "Ag", "relative_intensity": null, "raman_active": true, "kinetic_energy": "O 77%, Si 19%"}, {"frequency_cm-1": 428, "symmetry": "Eg", "relative_intensity": null, "raman_active": true, "kinetic_energy": "Si 52%, O 42%"}, {"frequency_cm-1": 437, "symmetry": "Au (∥ c)", "relative_intensity": 0, "raman_active": false, "kinetic_energy": "O 67%, Si 19%"}, {"frequency_cm-1": 470, "symmetry": "Eg", "relative_intensity": null, "raman_active": true, "kinetic_energy": "O 68%, Si 31%"}, {"frequency_cm-1": 482, "symmetry": "Eu (⊥ c)", "relative_intensity": 17, "raman_active": false, "kinetic_energy": "O 60%, Si 34%"}, {"frequency_cm-1": 502, "symmetry": "Ag", "relative_intensity": null, "raman_active": true, "kinetic_energy": "O 63%, N 24%"}, {"frequency_cm-1": 510, "symmetry": "Au (∥ c)", "relative_intensity": 3, "raman_active": false, "kinetic_energy": "N 45%, Si 31%, O 25%"}, {"frequency_cm-1": 562, "symmetry": "Ag", "relative_intensity": null, "raman_active": true, "kinetic_energy": "O 49%, N 29%, Si 21%"}, {"frequency_cm-1": 608, "symmetry": "Au (∥ c)", "relative_intensity": 0, "raman_active": false, "kinetic_energy": "Si 69%, O 28%"}, {"frequency_cm-1": 670, "symmetry": "Eu (⊥ c)", "relative_intensity": 0, "raman_active": false, "kinetic_energy": "Si 54%, O 42%"}, {"frequency_cm-1": 720, "symmetry": "Eg", "relative_intensity": null, "raman_active": true, "kinetic_energy": "Si 55%, O 40%", "motion": "stretches Si–O"}, {"frequency_cm-1": 741, "symmetry": "Ag", "relative_intensity": null, "raman_active": true, "kinetic_energy": "Si 85%"}, {"frequency_cm-1": 753, "symmetry": "Au (∥ c)", "relative_intensity": 9, "raman_active": false, "kinetic_energy": "Si 60%, O 36%", "motion": "stretches Si–O"}, {"frequency_cm-1": 918, "symmetry": "Eu (⊥ c)", "relative_intensity": 100, "raman_active": false, "kinetic_energy": "N 49%, O 28%, Si 24%", "motion": "stretches Si–O"}, {"frequency_cm-1": 946, "symmetry": "Eg", "relative_intensity": null, "raman_active": true, "kinetic_energy": "N 47%, O 34%, Si 19%", "motion": "stretches Si–O"}, {"frequency_cm-1": 960, "symmetry": "Ag", "relative_intensity": null, "raman_active": true, "kinetic_energy": "O 78%, Si 22%", "motion": "stretches Si–O"}, {"frequency_cm-1": 992, "symmetry": "Eg", "relative_intensity": null, "raman_active": true, "kinetic_energy": "O 57%, Si 28%, N 15%", "motion": "stretches Si–O"}, {"frequency_cm-1": 1007, "symmetry": "Au (∥ c)", "relative_intensity": 35, "raman_active": false, "kinetic_energy": "O 58%, Si 42%", "motion": "stretches Si–O"}, {"frequency_cm-1": 1009, "symmetry": "Eu (⊥ c)", "relative_intensity": 14, "raman_active": false, "kinetic_energy": "O 59%, Si 28%", "motion": "stretches Si–O"}, {"frequency_cm-1": 1030, "symmetry": "Eu (⊥ c)", "relative_intensity": 5, "raman_active": false, "kinetic_energy": "O 48%, Si 31%, N 21%", "motion": "stretches Si–O"}, {"frequency_cm-1": 1048, "symmetry": "Eg", "relative_intensity": null, "raman_active": true, "kinetic_energy": "O 52%, Si 32%, N 17%", "motion": "stretches Si–O"}, {"frequency_cm-1": 1061, "symmetry": "Ag", "relative_intensity": null, "raman_active": true, "kinetic_energy": "O 58%, Si 42%", "motion": "stretches Si–O"}, {"frequency_cm-1": 1067, "symmetry": "Au (∥ c)", "relative_intensity": 19, "raman_active": false, "kinetic_energy": "O 77%, Si 23%", "motion": "stretches Si–O"}]}, "ground_state": {"method": "r²SCAN", "program": "dft", "energy_above_hull_meV_per_atom": 0, "magnetic_order": "none"}, "notes_on_the_results": {"notes": ["The Born charges, as means over directions and each element's atoms, are 2.66 for Ba, 2.57 for Sr, 3.12 for Si, −1.85 for O and −2.22 for N. A line's dipole needn't follow from the mean Born charges, since their principal values run from −2.97 to −1.27 for O and from −2.49 to −1.67 for N."]}, "run_times": {"this_property": ["r²SCAN DFPT Γ-point phonons, permittivity and Born charges with their ground state (23 atoms, 36 k-points, further k-points of its own for the field's response): 36 s on 16 vCPUs (AMD EPYC)."]}}